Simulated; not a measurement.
{"formula": "Y2SnS4", "space_group": "C2/m", "property": "electronic permittivity and Born charges", "method": {"name": "HSE06 perturbation theory, with the ions held, on the structure from r²SCAN+rVV10", "program": "dft", "known_error": "In our tests of HSE06 on 19 crystals without moments, the electronic permittivity was typically 2% from the measured one, and at worst 35% too low."}, "notes": ["The indices and the reflectance, at normal incidence, hold well below the gap and above the vibrations, and the polarisability is by Clausius and Mossotti's relation. A single permittivity is a mean over directions, and the single index and the reflectance follow from the mean electronic permittivity. The principal indices are listed lowest first, and the birefringence is their spread.", "Tensors have x along a and y in the plane of a and b, and a Born tensor is that of the atom at its site's listed position, with a row for each direction of the field. An element's sites are numbered in the structure's order.", "The structure's stability wasn't tested in HSE06.", "The values leave out spin–orbit coupling."], "caution": "Some of these results are doubtful; see the notes after them.", "values": {"electronic_permittivity": 6.78, "refractive_index": 2.6, "principal_refractive_indices": [2.469, 2.618, 2.717], "birefringence": 0.248, "reflectance_below_the_gap": 0.198, "electronic_polarisability_Å3_per_formula_unit": 28.7, "electronic_permittivity_tensor": [[6.78, 0, 0.64], [0, 6.86, 0], [0.64, 0, 6.69]], "born_charges_e": [{"site": "Y", "mean": 3.83, "tensor": [[3.3, 0, -0.4], [0, 4.11, 0], [-0.2, 0, 4.09]]}, {"site": "Sn", "mean": 4.09, "tensor": [[4.5, 0, 1.68], [0, 3.99, 0], [1.5, 0, 3.79]]}, {"site": "S1", "mean": -2.64, "tensor": [[-1.72, 0, -0.59], [0, -2.47, 0], [-0.49, 0, -3.74]]}, {"site": "S2", "mean": -3.24, "tensor": [[-3.83, 0, 0.15], [0, -3.63, 0], [-0.05, 0, -2.25]]}]}, "structure": {"cell": {"a": 14.797, "b": 3.983, "c": 6.877, "beta": 115.49}, "sites": [["Y", "4i", 0.2731, 0, 0.2809], ["Sn", "2a", 0, 0, 0], ["S", "4i", 0.1323, 0, 0.4502], ["S", "4i", 0.3547, 0, 0.9963]], "relaxed_in": "r²SCAN+rVV10", "starting_structure": "a calculated one from the Alexandria database"}, "ground_state": {"method": "r²SCAN+rVV10", "program": "dft", "energy_above_hull_meV_per_atom": 97, "magnetic_order": "none"}, "notes_on_the_results": {"notes": ["Those differ slightly, which adds to the error of any difference between the runs, and can by itself fail a check.", "The field's first k-mesh was too coarse, so HSE06's response is from a finer one.", "Where the gap without exact exchange is narrow or closed, as it is here, HSE06's electronic permittivity can be far off.", "The remaining notes are on the crystal's structure and ground state.", "At its size, the gap in r²SCAN+rVV10 is typically 20 to 40% too narrow, by our tests, and can be under half the real one."]}, "run_times": {"this_property": ["HSE06 single point (7 atoms, 24 k-points): 8 s on 16 vCPUs (Intel Xeon).", "HSE06 DFPT permittivity and Born charges with their ground state (7 atoms, 24 k-points): 6.5 min on 16 vCPUs (Intel Xeon).", "r²SCAN DFPT permittivity and Born charges with their ground state (7 atoms, 24 k-points): 69 s on 4 vCPUs (Intel Xeon).", "r²SCAN DFPT permittivity and Born charges with their ground state (7 atoms, 80 k-points, further k-points of its own for the field's response): 26 s on 16 vCPUs (Intel Xeon).", "HSE06 DFPT permittivity and Born charges with their ground state (7 atoms, 108 k-points, further k-points of its own for the field's response): 77 s on 32 vCPUs (Intel Xeon).", "Together these used 2.6 vCPU-hours."]}}